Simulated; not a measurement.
{"formula": "BaIn2GaGe", "space_group": "Imm2", "property": "electric field gradients and quadrupole couplings", "method": {"name": "r²SCAN", "program": "dft", "known_error": "In our tests on 74 crystals, 83 quadrupole couplings of various elements lay typically 10% from the measured ones, and within 25% four times in five, though small ones can be far off."}, "notes": ["The gradients are for atoms at rest. Vzz is the tensor's principal value of largest size. A coupling is the size of eQVzz/h, for the isotope's tabulated quadrupole moment Q (Stone, IAEA, INDC(NDS)-0833, 2021). A site's number counts its element's sites in the structure's order.", "Spin–orbit coupling is left out, which can move the gradients at and beside In. In our tests it moved some heavy elements' by next to nothing, and Bi's in Bi₂Se₃ by over half."], "caution": "Some of these results are doubtful; see the notes after them.", "structure": {"cell": {"a": 4.826, "b": 5.07, "c": 10.973}, "sites": [["Ba", "2a", 0, 0, 0], ["In", "2a", 0, 0, 0.3693], ["In", "2b", 0, 0.5, 0.2424], ["Ga", "2b", 0, 0.5, 0.732], ["Ge", "2a", 0, 0, 0.6167]], "relaxed_in": "r²SCAN", "starting_structure": "a calculated one from the Alexandria database"}, "values": {"sites": {"Ba": {"Vzz_1e21_V_per_m2": -2.39, "asymmetry": 0.8, "isotope": "137Ba", "quadrupole_coupling_size_MHz": 13.6, "highest_NQR_line_MHz": 7.52}, "In1": {"Vzz_1e21_V_per_m2": 0.84, "asymmetry": 0.53, "isotope": "115In", "quadrupole_coupling_size_MHz": 15.7, "highest_NQR_line_MHz": 2.55}, "In2": {"Vzz_1e21_V_per_m2": -6.44, "asymmetry": 0.3, "isotope": "115In", "quadrupole_coupling_size_MHz": 120, "highest_NQR_line_MHz": 19.9}, "Ga": {"Vzz_1e21_V_per_m2": -5.02, "asymmetry": 0.92, "Vzz_axis": "along c", "isotope": "69Ga", "quadrupole_coupling_size_MHz": 20.8, "highest_NQR_line_MHz": 11.7}, "Ge": {"Vzz_1e21_V_per_m2": 2.15, "asymmetry": 0.29, "isotope": "73Ge", "quadrupole_coupling_size_MHz": 10.2, "highest_NQR_line_MHz": 1.68}}}, "ground_state": {"method": "r²SCAN", "program": "dft", "energy_above_hull_meV_per_atom": 84, "magnetic_order": "none"}, "notes_on_the_results": {"notes": ["By Löwdin's projections, Ga's p orbital along the axis of Vzz holds 0.73 electrons, and the two across it 0.58 each on average. These counts move charge from anions to cations, so they compare only between sites with like neighbours, and to about 0.03 electron. In our tests an imbalance of under 0.2 electron followed the gradient poorly.", "At Ba, In1, In2 and Ge, a coarser mesh of k-points may change the gradient by up to a quarter, or by 0.04 × 10²¹ V/m² where it is small.", "Where the asymmetry is near 1, Vzz's sign and axis say little."]}, "run_times": {"this_property": ["r²SCAN single point with electric field gradients (5 atoms, 3,072 k-points): 23 s on 16 vCPUs (AMD EPYC).", "r²SCAN single point with electric field gradients (5 atoms, 1,600 k-points): 50 s on 4 vCPUs (AMD EPYC).", "r²SCAN single point (5 atoms, 600 k-points): 30 s on 4 vCPUs (AMD EPYC).", "Together these used 11 vCPU-minutes."]}}